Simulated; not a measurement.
{"formula": "Mn5Si3", "space_group": "P6_3/mcm", "property": "relaxed structure and ground state", "method": {"name": "revPBE+D3", "program": "dft", "in_general": "The crystal is relaxed with density functional theory in a plane-wave PAW code, using revPBE+D3, with spin. That is revPBE, a GGA functional, with the D3(BJ) correction for dispersion forces. DFT starts from a learned potential's guess (PET-MAD or PET-OMat) where that lies near the starting structure, and from the starting structure too where the guess goes far. A few collinear magnetic orders are tried wherever a moment survives, and the relaxation keeps the starting symmetry unless such an order lowers it. All this is at 0 K, for perfectly ordered crystals, without zero-point energy, spin–orbit coupling or a Hubbard U."}, "structure": {"cell": {"a": 6.679, "c": 4.558}, "sites": [["Mn", "4d", "1/3", "2/3", 0], ["Mn", "6g", 0.2352, 0, 0.25], ["Si", "6g", 0.6043, 0, 0.25]], "relaxed_in": "revPBE+D3", "starting_structure": "a measured one from the Crystallography Open Database", "before_relaxation": {"space_group": "P6_3/mcm", "cell": {"a": 6.91, "c": 4.814}, "sites": [["Mn", "4d", "1/3", "2/3", 0], ["Mn", "6g", 0.2358, 0, 0.25], ["Si", "6g", 0.5992, 0, 0.25]]}}, "values": {"volume_Å3_per_atom": 11.01, "density_g_per_cm3": 6.77, "formation_energy_eV_per_atom": -0.504, "band_gap_eV": 0.0, "magnetic_order": "antiferromagnetic", "net_spin_moment_μB_per_formula_unit": 0.0, "largest_atomic_spin_moment_μB": 1.71}, "measured": ["Measured at an unlisted temperature: a = 6.910 Å and c = 4.814 Å (Acta Chemica Scandinavica, 1960; COD 9016260). The relaxed volume is 11.5% smaller. In the measured cell, the relaxed fractional coordinates put every atom within 0.04 Å of its measured place."], "notes_on_the_results": {"notes": ["Relaxed Mn₅Si₃: space group P6_3/mcm, 16 atoms in the primitive cell, 11.01 Å³ per atom, 6.77 g/cm³", "Neighbours: Mn1 has 8 Mn (2 at 2.28 and 6 at 2.85 Å) and 6 Si at 2.35 Å. Mn2 has 5 Si (2 at 2.30, 1 at 2.47 and 2 at 2.52 Å) and 10 Mn (2 at 2.72, 4 at 2.77 and 4 at 2.85 Å). Si has 9 Mn at 2.30 to 2.52 Å and 2 Si at 2.67 Å.", "Formation energy: −0.504 eV per atom, from antiferromagnetic γ-Mn (space group I4/mmm, not its usual form) and Si (space group Fd-3m).", "Magnetism: undecided, since the lowest states are too close to rank with confidence. One has a net moment of 1.4 μB per formula unit, and the results here are for another, which is antiferromagnetic, with no net moment. Spins are opposed in all of the Mn2–Mn2 pairs at 2.72 Å and in all at 2.77 Å. The spins form alternating (101) layers, 1.8 Å apart. The moments within atomic spheres, whose radii are about 0.4 of each atom's shortest bond and so grow with it, are Mn2 ±1.71 and 0.00 μB.", "This is the lowest state found from 68 collinear starts. On one structure close to the final one, rougher runs with fewer k-points give the states these energies in meV per magnetic atom, by the share of Mn2–Mn2 pairs that are opposed: 2/3 at 2.72 Å and 2/3 at 2.77 Å, −44; 2/3 at 2.72 Å and half at 2.77 Å, −23; 2/3 at 2.72 Å and 1/3 at 2.77 Å (1.4 μB on only 3/5 of the Mn), −18.4; none at 2.72 Å and all at 2.77 Å (0.9 μB on only 3/5 of the Mn), −11.5; parallel (0.2 to 0.5 μB on Mn), 0. The order that ends lowest has all at 2.72 Å and all at 2.77 Å opposed. With each relaxed and with the full k-points, this state lies 1.2 meV per magnetic atom below the state whose large Mn spins are parallel. The atoms that count as magnetic here are 2/5 of the Mn.", "This order strains the crystal by up to 0.2% and shifts atoms by up to 0.04 Å, which is averaged out in the structure above.", "Band gap (revPBE+D3): none, so it is a metal. The density of states at the Fermi level, averaged over about 0.1 eV, is 0.99 per eV per atom."]}, "run_times": {"this_calculation": ["revPBE+D3 single point, 31 runs (16 atoms): from 5 s (216 k-points, light settings) to 94 s (216 k-points, spin-polarised, light settings) on 4 vCPUs, summing to 17 min.", "revPBE+D3 single point, 38 runs (spin-polarised): from 8 s to 68 s (both of those: 16 atoms, 216 k-points, light settings) on 16 vCPUs, summing to 14 min.", "revPBE+D3 relaxation, 11 runs (16 atoms, spin-polarised): from 16 s (288 k-points, 6 steps) to 2.1 min (216 k-points, 24 steps) on 16 vCPUs, summing to 6.6 min.", "revPBE+D3 relaxation, 2 runs (16 atoms, 288 k-points): 12 s (7 steps) and 19 s (3 steps) on 4 vCPUs (AMD EPYC).", "revPBE+D3 single point, 8 runs (16 atoms, spin-polarised, light settings): from 19 s to 2.3 min (both of those: 216 k-points) on 4 vCPUs, summing to 9.0 min.", "revPBE+D3 single point, 3 runs (32 atoms, 144 k-points, spin-polarised, light settings): 45 s to 5.6 min each on 16 vCPUs, summing to 7.7 min.", "revPBE+D3 relaxation, with its SCF unconverged, 2 runs (16 atoms, 288 k-points, spin-polarised, 1 step): 2.6 to 7.9 min each on 16 vCPUs.", "revPBE+D3 relaxation, 2 runs (16 atoms, 288 k-points, spin-polarised, 10 steps): 11 to 14 min each on 16 vCPUs (AMD EPYC).", "revPBE+D3 single point with band energies (16 atoms, 480 k-points, bands at 362 k-points, spin-polarised): 32 s on 16 vCPUs (AMD EPYC).", "s-dftd3, D3 dispersion energies at several volumes (16 atoms): 1 s on 4 vCPUs (Intel Xeon).", "Together these used 19 vCPU-hours."]}}